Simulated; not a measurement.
{"formula": "SrCaSi", "space_group": "Pnma", "property": "orbital make-up of the electronic states", "method": {"name": "r²SCAN, with Löwdin's projections of the states", "program": "our DFT code", "known_error": "In our tests on 61 crystals, our DFT code and VASP agreed within 0.05 eV on a centre and 1 point on a share nine times in ten, but another choice of orbitals often changes a share by 10 to 60% of itself, and typically moves a centre by 0.1 eV, or by 0.3 for an early metal's d and 0.7 for a metal's p."}, "notes": ["Our DFT code projects the states on free atoms' orbitals, made orthogonal by Löwdin's method, and our own script averages over energy, so counts and shares are approximate.", "A shell's centre is the mean energy of the middle 80% of its filled states, over all its element's atoms, and its marks are the means around their 10% and 90% points. Its count includes its share of the bonds, so a formally empty shell has one too.", "Energies are from the valence-band top, and states are counted down to −17 eV. A shell may have gaps between its marks, so its centre is a mean and needn't be a level. Weight in a distant band can pull a mark far out, and the centre too.", "The shares of the highest filled and the lowest empty state are means over any states that are degenerate with them. Those within 0.3 eV can differ, since a flatter band nearby can outweigh that state.", "The rest of the states lies in shells that aren't named, such as most elements' outer s, or in no orbital, as between the atoms. Most metals' empty p shells aren't projected on, so their neighbours' counts and shares take in part of that weight.", "The empty d shells of Sr and Ca are projected on for the shares, and not for the counts.", "The d shells of Sr and Ca are wide enough to take in part of the neighbours' states, so their weight in the filled states can be too high."], "structure": {"cell": {"a": 8.096, "b": 4.934, "c": 9.1}, "sites": [["Sr", "4c", 0.0216, 0.25, 0.1793], ["Ca", "4c", 0.1475, 0.25, 0.5744], ["Si", "4c", 0.2681, 0.25, 0.8949]], "relaxed_in": "r²SCAN", "starting_structure": "a measured one from the Crystallography Open Database"}, "values": {"filled_shells": {"Si 3p": {"electrons_per_atom": 4.4, "centre_eV": -0.88, "lower_mark_eV": -2.0, "upper_mark_eV": -0.3}}, "shares_within_0.3_eV_of_the_valence_band_top_percent": {"Si 3p": 66, "Ca 3d": 15, "Sr 4d": 14, "the rest": 4}, "shares_within_0.3_eV_of_the_conduction_band_bottom_percent": {"Sr 4d": 55, "Ca 3d": 25, "Si 3p": 7, "the rest": 13}, "shares_of_the_highest_filled_state_percent": {"Si 3p": 67, "Ca 3d": 23, "Sr 4d": 7, "the rest": 3}, "shares_of_the_lowest_empty_state_percent": {"Sr 4d": 57, "Ca 3d": 24, "Si 3p": 2, "the rest": 16}}, "ground_state": {"method": "r²SCAN", "program": "our DFT code", "energy_above_hull_meV_per_atom": 0, "magnetic_order": "none"}, "notes_on_the_results": {"notes": ["The remaining notes are on the crystal's structure and ground state.", "At its size, the gap in r²SCAN is typically 20 to 40% too narrow, by our tests, and can be under half the real one."]}, "run_times": {"this_property": ["Our DFT code, r²SCAN single point with density of states, 2 runs (12 atoms, 96 k-points, 462-point k-mesh for the density of states): 14 to 28 s each on 16 vCPUs (AMD EPYC).", "Of these, the runs added for the analysis of the shells used 7.5 vCPU-minutes.", "Of these, the runs added for the analysis of the band edges used 3.7 vCPU-minutes."]}}